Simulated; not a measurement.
{"step": "CH2C(OH)CHCO* → CH2C(O)CHCO* + H*", "face": "Pt(111)", "about": "Part of a network of reactions for the thermal atomic layer deposition of Pt on itself. The slab was cut from the crystal at rev-vdW-DF2's lattice (a = 3.954 Å), and is 6.8 Å thick, with its lowest 50% of atoms held. In rev-vdW-DF2's tests of this slab with Cl, CO and an adatom, a finer k-mesh than the energies' moved an energy of adsorption by up to 0.02 eV (1.5%), a wider cell (where the site was the same) by 0.03 eV (1.7%), and more held layers by 0.04 eV (2.7%), where the percentages are of those energies' mean size.", "method": "Plane-wave PAW DFT in our DFT code. rev-vdW-DF2 made the structures and vibrations, from starts that learned potentials proposed, and r²SCAN+rVV10, optB88-vdW and RPBE are single points on those structures. optB88-vdW is close kin to rev-vdW-DF2, so their agreement shows little, and RPBE has no dispersion, so it binds large fragments too weakly. A star marks what is adsorbed. Each fragment is alone in its cell on a clean face, where a film that grows is crowded and rough. Energies are electronic, with no zero-point energy unless they say so. The slab is Pt76, with its lowest 38 atoms held, in a cell of 1.29 nm² by 22.5 Å, with a dipole correction. Its k-mesh is 2×2 shifted for structures and 3×3 shifted for energies, which are extrapolated from a Gaussian smearing of 0.2 eV. Each energy had a search for lower electronic states. rev-vdW-DF2's also tested for a magnet, and the other methods have spin only where it found one. Wavenumbers are with the slab held still, so by the reduced mass the stretch of a bond to one of its atoms is too low, by up to about half where that atom is much the lighter. Reactants and products are each at their lowest found, and apart, from runs that aren't among those timed here. Free molecules and solids were relaxed in rev-vdW-DF2 too, in cells and meshes of their own, and each method has one cutoff for them and the slab. Atoms count as bonded within 1.22 times the sum of their covalent radii plus 0.1 Å, and hollows of different stacking aren't told apart.", "search": "The learned potential PET-MAD began 18 scans and 40 guesses with the bonds half made, and refined the lowest, which it also tried at 24 other places. Another learned potential climbed from 32 copies of the lowest tops. DFT tried 3 of the lowest paths, and a lower one may exist. Moves between sites and conformers are taken to be faster than the step. One calculator jumped between all these structures, which is the likely cause of any warning on its trajectory's energy.", "known_errors": ["Against 15 barriers of small molecules on Ru, Rh, Ir and NiAl, derived from measurements (three are those of functionals that match molecular beams, one of them RPBE), the mean absolute error was 0.41 eV (46% of the mean size) in rev-vdW-DF2, 0.50 (55%) in r²SCAN+rVV10, 0.35 (39%) in optB88-vdW and 0.16 (18%) in RPBE. On average rev-vdW-DF2 put the 7 from the gas 0.56 eV (77%) too low, the 5 splittings on the surface 0.29 eV (31%) too low and the 3 recombinations 0.28 eV (22%) too high. In rev-vdW-DF2, 29 differences between them of over 0.2 eV (0.87 on average) were 58% off, and 86% had the right sign. So rev-vdW-DF2 missed our pass mark (0.2 eV and 25%, with differences under 50% off and 85% right in sign). RPBE met it. Trends between faces are barely tested. No measured case had a halogen, a precursor or a large ligand, or was on Mo or a silicide.", "A random 162 steps were searched again on PET-MAD alone, about three times as hard and from another seed. In rev-vdW-DF2 its top was over 0.1 eV lower (about 14% of a typical barrier) in 24, and that much higher in 11. Only 10 of the lower ones were converged saddles that lead to the products, and those were at most 0.5 eV lower.", "As a test of the program alone, VASP made r²SCAN+rVV10 single points on the same structures for 1099 steps of smaller fragments without spin. Its barriers differed from our DFT code's by a mean 0.004 eV (0.6% of their mean size), and by at most 0.03."], "outcome": "The top is a saddle that was converged on DFT's forces, with a negative curvature along its mode. DFT relaxations from its two sides gave the structures before and after it. Those could stop at 0.05 eV/Å, so either may be a shelf and no true minimum.", "top_above_the_reactants_eV": {"rev-vdW-DF2": 0.61, "r²SCAN+rVV10": 0.63, "optB88-vdW": 0.58, "RPBE": 0.63, "range": "0.05 eV, 8% of their mean size (0.05 eV without RPBE)"}, "top_above_the_free_molecule_eV": {"rev-vdW-DF2": -2.31, "r²SCAN+rVV10": -2.74, "optB88-vdW": -2.24, "RPBE": -0.79, "range": "1.95 eV, 97% of their mean size (0.50 eV without RPBE)", "signs": "agree"}, "reaction_energy_eV": {"rev-vdW-DF2": 0.18, "r²SCAN+rVV10": 0.01, "optB88-vdW": 0.19, "RPBE": 0.3, "range": "0.29 eV, 171% of their mean size (0.18 eV without RPBE)", "signs": "too near zero to tell"}, "rates": {"about": "By transition-state theory, at kT/h over the highest in free energy of the top and the two sides, with no tunnelling, diffusion or count of equivalent paths. Where two fragments meet, a constant is per site, and is to be multiplied by both coverages. The adsorbate's atoms vibrate harmonically on a rigid slab, with imaginary modes and those under 50 cm⁻¹ raised to that, which understates the entropy of what is loosely bound.", "°C": [200, 300, 400], "forward": {"rev-vdW-DF2_zero_point_change_to_the_top_eV": -0.16, "rev-vdW-DF2_prefactor_over_the_top_at_300_°C_per_s": "7.7e+12", "log10_rate_constant_per_s": {"rev-vdW-DF2": [8.1, 9.0, 9.6], "r²SCAN+rVV10": [7.9, 8.8, 9.4], "optB88-vdW": [8.4, 9.2, 9.8], "RPBE": [7.9, 8.8, 9.4], "range": [0.5, 0.4, 0.4], "range_without_RPBE": [0.5, 0.4, 0.4]}}, "backward": {"rev-vdW-DF2_zero_point_change_to_the_top_eV": -0.01, "rev-vdW-DF2_prefactor_over_the_top_at_300_°C_per_s": "7.9e+12", "log10_rate_constant_per_s": {"rev-vdW-DF2": [8.3, 9.2, 9.7], "r²SCAN+rVV10": [6.4, 7.5, 8.3], "optB88-vdW": [8.9, 9.6, 10.1], "RPBE": [9.4, 10.1, 10.5], "range": [3.0, 2.6, 2.2], "range_without_RPBE": [2.5, 2.1, 1.8]}}, "from_the_gas": {"about": "Of an ideal gas that is trapped at every collision, and then either leaves or takes this step, on 15 sites a nm².", "collisions_per_site_and_s_at_10_Pa": [8800.0, 8000.0, 7400.0], "log10_chance_per_collision": {"rev-vdW-DF2": [0.0, 0.0, 0.0], "r²SCAN+rVV10": [0.0, 0.0, 0.0], "optB88-vdW": [0.0, 0.0, 0.0], "RPBE": [0.0, 0.0, -0.2], "range": [0.0, 0.0, 0.2], "range_without_RPBE": [0.0, 0.0, 0.0]}}}, "in_rev-vdW-DF2": {"apart": {"CH2C(OH)CHCO*": "C to 1 Pt (×4)", "CH2C(O)CHCO*": "C to 1 Pt (×3); O to 1 Pt", "H*": "H to 3 Pt"}, "along_the_path": {"before": {"eV_against_the_top_on_the_structures_mesh": -0.55, "parting_O5–H6_Å": 0.98, "bonded": "C to 1 Pt (×3)"}, "top": {"eV_against_the_top_on_the_structures_mesh": 0.0, "parting_O5–H6_Å": 1.4, "bonded": "C to 1 Pt (×3); H to 1 Pt"}, "after": {"eV_against_the_top_on_the_structures_mesh": -0.25, "parting_O5–H6_Å": 2.59, "bonded": "C to 1 Pt (×3); H to 1 Pt"}}, "at_the_top": {"bonds_to_the_slab_Å": {"C1–Pt(s)": [2.11], "H6–Pt(s)": [1.69], "C7–Pt(s)": [2.13], "C9–Pt(s)": [2.01]}, "own_bonds_Å": {"C1–C4": 1.47, "C4–O5": 1.27, "C4–C7": 1.48, "C7–C9": 1.51, "C9–O10": 1.2}, "bader_charge_e": 0.03, "bader_charges_e": {"C1": -0.08, "C4": 0.83, "O5": -1.05, "C7": -0.07, "C9": 0.94, "O10": -1.03}, "work_function_eV": {"clean": 5.95, "with_it": 5.86}, "d_band_centre_of_the_bonded_atoms_when_clean_eV": -2.18, "largest_move_of_a_slab_atom_Å": 0.18, "wavenumbers_cm-1": "759i 65 83 136 202 275 323 368 404 454 511 540 623 664 691 774 831 914 945 996 1043 1105 1177 1229 1413 1521 1725 2984 3015 3061", "structure_Å": "C1 0.00 0.00 2.22; H2 -0.29 0.98 2.61; H3 -0.69 -0.79 2.55; C4 1.42 -0.29 2.47; O5 2.23 0.62 2.82; H6 2.24 1.50 1.73; C7 1.96 -1.63 2.15; H8 2.85 -1.91 2.72; C9 0.94 -2.74 2.08; O10 0.56 -3.44 2.97; Pt(s) -0.08 -0.01 0.12; Pt(s) 2.23 1.70 0.06; Pt(s) 2.53 -1.21 0.13; Pt(s) 0.28 -2.87 0.18"}}, "notes": ["No barrier was sought between the gas and its adsorbed state."], "run_times": ["a search for a fragment's poses with the learned potential PET-MAD (86 atoms): 566 s on 16 vCPUs (AMD EPYC).", "a search for a step's saddles with the learned potential PET-MAD (86 atoms): 958 s on 16 vCPUs (AMD EPYC).", "rev-vdW-DF2 search for a saddle and its ends in our DFT code, with the learned potential PET-MAD choosing the steps (86 atoms): 1,530 s on 16 vCPUs (Intel Xeon).", "rev-vdW-DF2 relaxation of a slab in our DFT code (76 atoms): 85 s on 16 vCPUs (Intel Xeon).", "rev-vdW-DF2 single point on a slab in our DFT code, with a search for lower electronic states, 3 runs (76 to 86 atoms): 46 to 482 s each on 16 vCPUs (AMD EPYC, Intel Xeon).", "r²SCAN+rVV10 single point on a slab in our DFT code, with a search for lower electronic states, 2 runs (76 to 86 atoms): 208 to 488 s each on 16 vCPUs (AMD EPYC, Intel Xeon).", "optB88-vdW single point on a slab in our DFT code, with a search for lower electronic states, 2 runs (76 to 86 atoms): 71 to 270 s each on 16 vCPUs (AMD EPYC, Intel Xeon).", "RPBE single point on a slab in our DFT code, with a search for lower electronic states, 2 runs (76 to 86 atoms): 57 to 78 s each on 16 vCPUs (AMD EPYC).", "searches for saddles and their ends with a learned potential, and not DFT (86 atoms): 15 s on one shared H100.", "rev-vdW-DF2 force constants of an adsorbate by finite differences in our DFT code, 2 runs (86 atoms): 586 to 1,363 s each on 16 vCPUs (AMD EPYC, Intel Xeon)."]}